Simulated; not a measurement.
{"material": "TiZn₃ on GaN(0001)", "family": "contacts to nitride semiconductors", "design": {"semiconductor": "GaN", "face": "(0001)", "contact": "TiZn3"}, "name": "TiZn₃ on GaN(0001)", "semiconductor": "GaN", "semiconductor_face": "(0001)", "contact": "TiZn3", "contact_structure": "relaxed from COD 1527931", "contact_space_group": "Pm-3m", "spin": "none, so any magnetic order is left out", "terminating_element": null, "segregated_element": null, "method": "Periodic cells of alternating semiconductor and contact, each with two interfaces and its own orientation of the contact, which takes the strain. The learned potential PET-MAD chose each cell's endings and arrangement. Our DFT code then relaxed all but the semiconductor's middle in r²SCAN (PAW, 480 eV). A barrier joins r²SCAN's Fermi level to the bulk's HSE06 band edges through the electrostatic potential in that middle, with spin–orbit coupling in the valence edge. It is the named face's, and the interface energy is the mean of that face's and the opposite one's. The interface energy is against the bulk semiconductor and the strained contact, whose strain energy is the learned potential's, at the chemical potentials given, which are in the middle of any range that is left free, and against the pure element for any added atoms. That with no reservoir has each cell at the potentials that favour it least, of those that the two crystals allow. A relaxation has settled once its forces are under 0.12 eV/Å and the next step promises under 0.03 eV, or once they are under 0.35 eV/Å and two steps have gained under 0.03 eV.", "check_against_measurements": {"summary": "This method failed its comparison with measurements on such contacts. Against published electron barriers of 13 contacts on GaN and AlN, it was 1.16 eV off (root mean square), though studies of n-type and p-type layers differ by more than that among themselves. Within one study, the difference between two contacts was 1.00 eV off, which is worse than the 0.42 eV of predicting none. AlGaN₂, BN, most compounds and interface energies are unchecked. That comparison came before the search was made to favour stoichiometric faces, and a rerun of most of its cases was still worse than predicting none. The calculated gaps of GaN and AlN are 3.15 and 5.61 eV, against a measured 3.43 (Liu et al., MRS Proceedings) and 6.02 (Physical Review B 82, 075208, 2010). So these values are this method's, and aren't known to be a real contact's.", "properties": {}}, "notes": ["on this polar face the barrier is rough, as the potential's slope in the semiconductor's middle is followed in a straight line to the face", "every interface is clean and at 0 K; the search lets the outer 3 to 4 Å of each crystal mix, which for a reactive metal can take up most or all of the contact, as that may be only 11 Å thick", "the search is short and can miss the lowest arrangement, and the barriers have no image lowering or band bending", "the k-mesh is shifted to leave out the zone's centre, so states at a band's very edge aren't sampled; a negative barrier means that the Fermi level lies in the band, and its size is rough", "VASP supplied the band edges' small steps from the k-mesh to the true extrema, and the spin–orbit shift", "in choosing the cells, any more or less N than a stoichiometric face has was priced at whichever end of the semiconductor's range of chemical potentials favours it least", "the search could add or remove outer atoms, so the element that meets the contact needn't be the one that usually ends this face"], "caution": "Some of these results are doubtful; see the notes after them.", "electron_barrier_eV": 0.25, "hole_barrier_eV": 2.9, "hse06_band_gap_eV": 3.15, "interface_energy_J_per_m2": 0.43, "interface_energy_with_no_reservoir_J_per_m2": 0.95, "values_are": "means over the cells", "cells_without_a_result": 0, "barrier_standard_error_eV": 0.19, "barrier_standard_error_is": "from the 0.27 eV by which such a contact's cells usually scatter", "chemical_potentials_against_the_elements_eV": {"Ga": -0.65, "N": -0.65, "Ti": -0.45, "Zn": -0.15}, "cells": [{"contact_face": "(111)", "contact_strains_percent": [0.7, 0.7], "area_angstrom2": 26.4, "formula": "Ga26N27Ti6Zn18", "electron_barrier_eV": 0.42, "hole_barrier_eV": 2.73, "interface_energy_J_per_m2": 0.57, "rough_electron_barrier_at_the_opposite_face_eV": 1.59, "k_mesh": [6, 6, 1], "largest_force_eV_per_angstrom": 0.101, "relaxation_settled": true, "thickest_mixed_layer_angstrom": 0.2, "contact_atoms": 24, "contact_atoms_over_3.6_angstrom_from_the_semiconductors": 17, "structure_from_the_learned_potential": {"lattice_angstrom": [[0.0, 5.523, 0.0], [-4.783, -2.761, 0.0], [-1.936, -0.773, 36.75]], "species": ["Ti", "Zn", "Zn", "Zn", "Zn", "Zn", "Zn", "N", "N", "N", "Ga", "Ga", "Ga", "N", "N", "N", "Ga", "Ga", "Ga", "N", "N", "N", "Ga", "Ga", "Ga", "N", "N", "N", "Ga", "Ga", "Ga", "N", "N", "N", "Ga", "Ga", "Ga", "N", "N", "N", "Ga", "Ga", "Ga", "N", "N", "N", "Ga", "Ga", "Ga", "Ga", "N", "N", "Ga", "Ga", "N", "N", "Ga", "N", "Ti", "N", "Ga", "Ti", "Zn", "Zn", "Zn", "Zn", "Zn", "Zn", "Ti", "Zn", "Zn", "Ti", "Zn", "Zn", "Zn", "Ti", "Zn"], "cartesian_positions_angstrom": [[-0.004, 3.671, -14.768], [-2.354, -0.485, -14.731], [-4.788, -1.81, -14.737], [-2.428, 2.267, -14.728], [-0.027, 5.202, -12.599], [-3.448, 0.179, -12.597], [-1.307, 2.889, -12.598], [0.001, 0.004, -10.679], [-3.181, 0.001, -10.678], [-1.592, 2.759, -10.676], [-1.596, -0.918, -10.049], [-3.18, 1.846, -10.049], [-4.777, -0.926, -10.049], [-3.185, 1.842, -8.098], [-4.78, -0.921, -8.098], [-1.593, -0.919, -8.098], [-4.78, 2.762, -7.459], [-1.591, 2.763, -7.459], [-3.187, 0.002, -7.459], [-3.187, 0.0, -5.508], [0.001, -0.0, -5.508], [-1.593, 2.762, -5.508], [0.002, 1.841, -4.869], [-1.593, -0.92, -4.869], [-3.187, 1.842, -4.869], [0.0, 1.841, -2.917], [-1.594, -0.92, -2.917], [-3.188, 1.841, -2.917], [-3.188, 0.0, -2.277], [0.0, 0.0, -2.277], [-1.594, 2.761, -2.277], [-3.188, 0.0, -0.32], [0.0, 0.0, -0.32], [-1.594, 2.761, -0.32], [0.0, 1.841, 0.32], [-1.594, -0.92, 0.32], [-3.188, 1.841, 0.32], [0.0, 1.841, 2.277], [-1.594, -0.92, 2.277], [-3.188, 1.841, 2.277], [-3.188, 0.0, 2.917], [0.0, 0.0, 2.917], [-1.594, 2.761, 2.917], [-3.189, -0.002, 4.878], [-0.001, -0.001, 4.886], [-1.595, 2.76, 4.884], [0.002, 1.843, 5.498], [-1.597, -0.921, 5.5], [-3.188, 1.837, 5.498], [-3.197, 0.001, 8.098], [0.003, 1.846, 7.471], [-1.603, -0.92, 7.478], [0.006, 0.004, 8.065], [-1.598, 2.752, 8.077], [-3.188, 1.831, 7.471], [0.001, -0.004, 10.015], [-3.188, 1.851, 10.822], [-1.596, 2.754, 10.041], [-1.548, 4.586, 10.681], [-3.172, -0.019, 10.132], [-0.009, 1.808, 10.83], [-3.526, 0.174, 13.13], [-3.433, 2.907, 13.125], [-1.083, 1.49, 13.134], [-1.156, 4.326, 13.263], [-1.909, 0.146, 15.364], [-4.31, -1.269, 15.326], [-4.335, 1.553, 15.33], [-1.906, 2.882, 15.394], [-1.126, 1.493, 17.569], [-1.132, 4.291, 17.574], [-3.537, 0.147, 17.49], [-3.551, 2.907, 17.556], [-2.744, -1.233, 19.762], [-2.731, 1.508, 19.762], [-0.338, 0.138, 19.83], [-0.326, 2.908, 19.768]]}, "structure_relaxed_in_r2scan": {"lattice_angstrom": [[0.0, 5.523, 0.0], [-4.783, -2.761, 0.0], [-1.929, -0.747, 36.758]], "species": ["Ti", "Zn", "Zn", "Zn", "Zn", "Zn", "Zn", "N", "N", "N", "Ga", "Ga", "Ga", "N", "N", "N", "Ga", "Ga", "Ga", "N", "N", "N", "Ga", "Ga", "Ga", "N", "N", "N", "Ga", "Ga", "Ga", "N", "N", "N", "Ga", "Ga", "Ga", "N", "N", "N", "Ga", "Ga", "Ga", "N", "N", "N", "Ga", "Ga", "Ga", "Ga", "N", "N", "Ga", "Ga", "N", "N", "Ga", "N", "Ti", "N", "Ga", "Ti", "Zn", "Zn", "Zn", "Zn", "Zn", "Zn", "Ti", "Zn", "Zn", "Ti", "Zn", "Zn", "Zn", "Ti", "Zn"], "cartesian_positions_angstrom": [[-0.001, 3.678, -14.788], [-2.34, -0.499, -14.697], [-4.781, -1.798, -14.703], [-2.436, 2.249, -14.689], [-0.064, 5.208, -12.592], [-3.423, 0.215, -12.594], [-1.288, 2.865, -12.589], [-0.002, 0.003, -10.679], [-3.183, 0.003, -10.679], [-1.593, 2.759, -10.677], [-1.6, -0.918, -10.051], [-3.182, 1.848, -10.052], [-4.778, -0.926, -10.052], [-3.186, 1.843, -8.093], [-4.781, -0.921, -8.093], [-1.595, -0.919, -8.093], [-4.782, 2.761, -7.462], [-1.592, 2.762, -7.462], [-3.188, 0.002, -7.462], [-3.188, 0.001, -5.505], [0.001, 0.0, -5.505], [-1.593, 2.762, -5.505], [0.001, 1.841, -4.873], [-1.594, -0.92, -4.873], [-3.188, 1.841, -4.873], [0.0, 1.841, -2.917], [-1.594, -0.92, -2.917], [-3.188, 1.841, -2.917], [-3.188, 0.0, -2.277], [0.0, 0.0, -2.277], [-1.594, 2.761, -2.277], [-3.188, 0.0, -0.32], [0.0, 0.0, -0.32], [-1.594, 2.761, -0.32], [0.0, 1.841, 0.32], [-1.594, -0.92, 0.32], [-3.188, 1.841, 0.32], [0.0, 1.841, 2.277], [-1.594, -0.92, 2.277], [-3.188, 1.841, 2.277], [-3.188, 0.0, 2.917], [0.0, 0.0, 2.917], [-1.594, 2.761, 2.917], [-3.194, -0.002, 4.876], [-0.007, -0.001, 4.881], [-1.601, 2.76, 4.879], [-0.006, 1.842, 5.501], [-1.603, -0.922, 5.505], [-3.195, 1.837, 5.502], [-3.208, -0.0, 8.101], [-0.01, 1.844, 7.463], [-1.611, -0.923, 7.468], [-0.006, 0.005, 8.079], [-1.61, 2.748, 8.092], [-3.201, 1.832, 7.465], [-0.022, 0.003, 10.02], [-3.217, 1.837, 10.854], [-1.618, 2.755, 10.042], [-1.572, 4.581, 10.681], [-3.177, -0.024, 10.089], [-0.015, 1.824, 10.866], [-3.499, 0.164, 13.135], [-3.393, 2.906, 13.153], [-1.056, 1.469, 13.172], [-1.127, 4.329, 13.268], [-1.912, 0.129, 15.381], [-4.264, -1.259, 15.341], [-4.284, 1.557, 15.329], [-1.852, 2.873, 15.413], [-1.105, 1.492, 17.587], [-1.106, 4.315, 17.577], [-3.528, 0.169, 17.522], [-3.541, 2.922, 17.566], [-2.731, -1.226, 19.767], [-2.711, 1.509, 19.78], [-0.318, 0.136, 19.866], [-0.317, 2.917, 19.779]]}}, {"contact_face": "(100)", "contact_strains_percent": [0.7, -3.1], "area_angstrom2": 44.0, "formula": "Ga40N45Ti13Zn30", "electron_barrier_eV": 0.09, "hole_barrier_eV": 3.07, "interface_energy_J_per_m2": 0.29, "rough_electron_barrier_at_the_opposite_face_eV": 0.74, "k_mesh": [6, 4, 1], "largest_force_eV_per_angstrom": 0.073, "relaxation_settled": true, "thickest_mixed_layer_angstrom": 0.4, "contact_atoms": 43, "contact_atoms_over_3.6_angstrom_from_the_semiconductors": 24, "structure_from_the_learned_potential": {"lattice_angstrom": [[0.0, 5.523, 0.0], [-7.971, -2.761, 0.0], [0.338, -2.584, 36.192]], "species": ["Zn", "Zn", "Zn", "Zn", "Zn", "Zn", "Zn", "N", "Zn", "Ti", "Zn", "Ti", "Ti", "N", "N", "N", "N", "N", "Ga", "Ga", "Ga", "Ga", "Ga", "N", "N", "N", "N", "N", "Ga", "Ga", "Ga", "Ga", "Ga", "N", "N", "N", "N", "N", "Ga", "Ga", "Ga", "Ga", "Ga", "N", "N", "N", "N", "N", "Ga", "Ga", "Ga", "Ga", "Ga", "N", "N", "N", "N", "N", "Ga", "Ga", "Ga", "Ga", "Ga", "N", "N", "N", "N", "N", "Ga", "Ga", "Ga", "Ga", "Ga", "N", "N", "N", "N", "N", "Ga", "Ga", "Ga", "Ga", "Ga", "Ga", "Ga", "N", "N", "N", "N", "N", "Ga", "Ga", "Ga", "Ti", "N", "N", "N", "N", "Ti", "Zn", "Ti", "Ti", "Zn", "Zn", "Zn", "Zn", "Zn", "Zn", "Zn", "Zn", "Ti", "Ti", "Ti", "Zn", "Zn", "Zn", "Zn", "Zn", "Zn", "Zn", "Zn", "Zn", "Ti", "Ti", "Ti", "Zn", "Zn", "Zn"], "cartesian_positions_angstrom": [[-7.677, 1.367, -14.966], [-4.904, -1.302, -14.777], [-7.683, -1.345, -14.825], [-4.856, 1.326, -14.719], [-2.35, 4.193, -14.665], [-2.29, 1.424, -14.632], [-6.228, 2.821, -13.236], [-7.646, 1.348, -12.931], [-3.524, 0.021, -12.772], [-6.375, -0.034, -12.707], [-1.23, 2.792, -12.719], [-3.831, 2.798, -12.568], [-0.732, 0.092, -12.54], [-4.715, 2.748, -10.76], [-6.36, -0.012, -10.728], [-3.153, -0.008, -10.709], [-0.064, 0.031, -10.659], [-1.633, 2.757, -10.69], [-6.376, 1.868, -10.127], [-4.751, -0.926, -10.072], [-0.016, 1.866, -10.036], [-3.155, 1.781, -9.979], [-1.628, 4.561, -9.981], [-6.369, 1.853, -8.165], [-4.778, -0.922, -8.132], [-7.968, -0.906, -8.107], [-3.186, 1.832, -8.07], [-1.597, 4.596, -8.067], [-6.368, 0.018, -7.478], [-4.792, 2.765, -7.463], [-7.956, 2.766, -7.468], [-3.196, -0.011, -7.428], [-1.587, 2.756, -7.425], [-6.373, 0.004, -5.53], [-3.191, -0.002, -5.5], [-4.785, 2.763, -5.521], [0.006, 0.001, -5.523], [-1.592, 2.759, -5.497], [0.008, 1.84, -4.864], [-4.786, -0.921, -4.861], [-6.376, 1.841, -4.864], [-1.588, 4.605, -4.86], [-3.191, 1.843, -4.859], [0.0, 1.841, -2.917], [-4.783, -0.92, -2.917], [-6.377, 1.841, -2.917], [-1.594, 4.602, -2.917], [-3.188, 1.841, -2.917], [-6.377, 0.0, -2.277], [-3.188, 0.0, -2.277], [-4.783, 2.761, -2.277], [0.0, 0.0, -2.277], [-1.594, 2.761, -2.277], [-6.377, 0.0, -0.32], [-3.188, 0.0, -0.32], [-4.783, 2.761, -0.32], [0.0, 0.0, -0.32], [-1.594, 2.761, -0.32], [0.0, 1.841, 0.32], [-4.783, -0.92, 0.32], [-6.377, 1.841, 0.32], [-1.594, 4.602, 0.32], [-3.188, 1.841, 0.32], [0.0, 1.841, 2.277], [-4.783, -0.92, 2.277], [-6.377, 1.841, 2.277], [-1.594, 4.602, 2.277], [-3.188, 1.841, 2.277], [-6.377, 0.0, 2.917], [-3.188, 0.0, 2.917], [-4.783, 2.761, 2.917], [0.0, 0.0, 2.917], [-1.594, 2.761, 2.917], [-6.379, -0.008, 4.911], [-3.193, -0.003, 4.893], [-4.79, 2.778, 4.897], [0.008, -0.006, 4.878], [-1.589, 2.751, 4.866], [-0.014, 1.826, 5.504], [-4.78, -0.909, 5.539], [-6.374, 1.839, 5.498], [-1.585, 4.589, 5.467], [-3.19, 1.852, 5.47], [-3.037, 0.073, 8.096], [-6.486, -0.005, 8.074], [-6.37, 1.82, 7.48], [-3.197, 1.882, 7.41], [-0.055, 1.804, 7.488], [-1.55, 4.572, 7.406], [-4.795, -0.9, 7.602], [-4.782, 2.708, 8.099], [-1.643, 2.772, 8.11], [-7.962, 2.72, 8.101], [-4.586, -0.6, 9.962], [-4.809, 2.985, 10.08], [-1.747, 2.607, 10.079], [-7.989, 2.45, 10.061], [-6.533, -0.244, 10.113], [-0.184, 3.425, 10.884], [-1.863, 0.45, 10.38], [-3.279, 2.62, 11.232], [-6.581, 3.338, 11.054], [-3.36, 0.055, 12.204], [-5.792, 0.593, 12.013], [-1.939, 4.084, 13.524], [-7.362, -1.004, 13.473], [-7.347, 1.821, 13.476], [-1.898, 1.532, 13.592], [-4.783, -1.357, 13.536], [-4.514, 1.727, 13.777], [-0.641, 2.978, 15.59], [-5.984, 3.014, 15.596], [-3.296, 0.102, 15.523], [-0.654, 0.207, 15.475], [-5.973, 0.24, 15.407], [-3.284, 2.929, 15.66], [-1.967, 4.345, 17.53], [-7.297, -1.17, 17.523], [-4.631, 1.535, 17.507], [-7.275, 1.577, 17.515], [-4.635, -1.176, 17.529], [-1.976, 1.528, 17.515], [-0.678, 2.955, 19.45], [-5.94, 2.947, 19.456], [-3.293, 0.188, 19.502], [-0.669, 0.175, 19.5], [-5.952, 0.198, 19.495], [-3.294, 2.96, 19.514]]}, "structure_relaxed_in_r2scan": {"lattice_angstrom": [[0.0, 5.523, 0.0], [-7.971, -2.761, 0.0], [0.371, -2.542, 36.141]], "species": ["Zn", "Zn", "Zn", "Zn", "Zn", "Zn", "Zn", "N", "Zn", "Ti", "Zn", "Ti", "Ti", "N", "N", "N", "N", "N", "Ga", "Ga", "Ga", "Ga", "Ga", "N", "N", "N", "N", "N", "Ga", "Ga", "Ga", "Ga", "Ga", "N", "N", "N", "N", "N", "Ga", "Ga", "Ga", "Ga", "Ga", "N", "N", "N", "N", "N", "Ga", "Ga", "Ga", "Ga", "Ga", "N", "N", "N", "N", "N", "Ga", "Ga", "Ga", "Ga", "Ga", "N", "N", "N", "N", "N", "Ga", "Ga", "Ga", "Ga", "Ga", "N", "N", "N", "N", "N", "Ga", "Ga", "Ga", "Ga", "Ga", "Ga", "Ga", "N", "N", "N", "N", "N", "Ga", "Ga", "Ga", "Ti", "N", "N", "N", "N", "Ti", "Zn", "Ti", "Ti", "Zn", "Zn", "Zn", "Zn", "Zn", "Zn", "Zn", "Zn", "Ti", "Ti", "Ti", "Zn", "Zn", "Zn", "Zn", "Zn", "Zn", "Zn", "Zn", "Zn", "Ti", "Ti", "Ti", "Zn", "Zn", "Zn"], "cartesian_positions_angstrom": [[-7.694, 1.385, -14.968], [-4.966, -1.29, -14.769], [-7.707, -1.342, -14.832], [-4.901, 1.356, -14.721], [-2.376, 4.207, -14.65], [-2.309, 1.445, -14.634], [-6.258, 2.821, -13.167], [-7.657, 1.358, -12.938], [-3.574, 0.067, -12.775], [-6.41, -0.033, -12.698], [-1.231, 2.771, -12.713], [-3.834, 2.848, -12.606], [-0.799, 0.07, -12.558], [-4.72, 2.752, -10.756], [-6.356, -0.006, -10.714], [-3.163, -0.004, -10.697], [-0.067, 0.034, -10.659], [-1.624, 2.764, -10.659], [-6.378, 1.877, -10.132], [-4.753, -0.925, -10.085], [-0.019, 1.867, -10.05], [-3.161, 1.792, -10.001], [-1.633, 4.569, -9.99], [-6.371, 1.852, -8.149], [-4.78, -0.923, -8.115], [-7.965, -0.908, -8.092], [-3.188, 1.834, -8.062], [-1.597, 4.6, -8.054], [-6.368, 0.014, -7.484], [-4.79, 2.764, -7.47], [-7.958, 2.767, -7.474], [-3.197, -0.008, -7.441], [-1.589, 2.757, -7.44], [-6.373, 0.006, -5.52], [-3.191, -0.002, -5.494], [-4.785, 2.764, -5.512], [0.006, 0.002, -5.514], [-1.592, 2.759, -5.493], [0.007, 1.842, -4.874], [-4.787, -0.92, -4.871], [-6.376, 1.842, -4.873], [-1.589, 4.604, -4.872], [-3.192, 1.842, -4.87], [0.0, 1.841, -2.917], [-4.783, -0.92, -2.917], [-6.377, 1.841, -2.917], [-1.594, 4.602, -2.917], [-3.188, 1.841, -2.917], [-6.377, 0.0, -2.277], [-3.188, 0.0, -2.277], [-4.783, 2.761, -2.277], [0.0, 0.0, -2.277], [-1.594, 2.761, -2.277], [-6.377, 0.0, -0.32], [-3.188, 0.0, -0.32], [-4.783, 2.761, -0.32], [0.0, 0.0, -0.32], [-1.594, 2.761, -0.32], [0.0, 1.841, 0.32], [-4.783, -0.92, 0.32], [-6.377, 1.841, 0.32], [-1.594, 4.602, 0.32], [-3.188, 1.841, 0.32], [0.0, 1.841, 2.277], [-4.783, -0.92, 2.277], [-6.377, 1.841, 2.277], [-1.594, 4.602, 2.277], [-3.188, 1.841, 2.277], [-6.377, 0.0, 2.917], [-3.188, 0.0, 2.917], [-4.783, 2.761, 2.917], [0.0, 0.0, 2.917], [-1.594, 2.761, 2.917], [-6.375, -0.014, 4.897], [-3.195, -0.014, 4.882], [-4.792, 2.771, 4.887], [0.008, -0.01, 4.863], [-1.588, 2.742, 4.854], [-0.009, 1.818, 5.513], [-4.782, -0.918, 5.562], [-6.378, 1.829, 5.509], [-1.582, 4.581, 5.473], [-3.191, 1.841, 5.477], [-3.028, 0.046, 8.107], [-6.496, -0.019, 8.118], [-6.38, 1.8, 7.472], [-3.197, 1.856, 7.404], [-0.05, 1.783, 7.477], [-1.543, 4.552, 7.395], [-4.8, -0.92, 7.594], [-4.789, 2.679, 8.112], [-1.637, 2.753, 8.111], [-7.961, 2.701, 8.13], [-4.587, -0.655, 9.963], [-4.844, 2.94, 10.06], [-1.745, 2.606, 10.045], [-8.001, 2.446, 10.065], [-6.543, -0.246, 10.132], [-0.232, 3.41, 10.944], [-1.845, 0.472, 10.418], [-3.286, 2.694, 11.193], [-6.623, 3.356, 11.079], [-3.373, 0.104, 12.181], [-5.778, 0.633, 11.928], [-1.913, 4.158, 13.441], [-7.34, -0.983, 13.459], [-7.325, 1.827, 13.453], [-1.878, 1.629, 13.504], [-4.795, -1.302, 13.483], [-4.545, 1.791, 13.692], [-0.634, 3.046, 15.54], [-5.973, 3.069, 15.566], [-3.276, 0.171, 15.415], [-0.641, 0.28, 15.415], [-5.958, 0.294, 15.4], [-3.279, 2.987, 15.582], [-1.976, 4.408, 17.46], [-7.3, -1.115, 17.46], [-4.609, 1.594, 17.443], [-7.277, 1.632, 17.471], [-4.612, -1.094, 17.472], [-1.977, 1.589, 17.452], [-0.677, 3.013, 19.398], [-5.928, 3.008, 19.391], [-3.281, 0.257, 19.479], [-0.661, 0.24, 19.435], [-5.942, 0.257, 19.425], [-3.286, 3.024, 19.455]]}}], "notes_on_the_results": {"notes": ["in cell 2 the two interfaces together hold much more N than the semiconductor's formula gives, as the search could add and remove atoms; a real contact with less N to draw on could have another barrier", "at electron barriers under 0.29 eV the Fermi level is inside r²SCAN's own conduction band, whose electrons may hold the barrier up", "the search could add or remove atoms at the chemical potentials given, as if from a reservoir, and the interface energy includes what that gained; had the two crystals been their only source, with pure elements left over, the same cells would give 0.95 J/m², or less if those elements reacted in turn"]}, "run_times": ["structure search with the learned potential PET-MAD, 2 runs (77 to 128 atoms): 430 to 784 s each on 16 vCPUs (AMD EPYC).", "r²SCAN relaxation in our DFT code, 2 runs (77 to 128 atoms): 194 to 489 s each on 16 vCPUs (Intel Xeon).", "r²SCAN single point in our DFT code (77 atoms): 359 s on 16 vCPUs (AMD EPYC).", "r²SCAN single point in our DFT code (128 atoms): 190 s on 16 vCPUs (AMD EPYC)."]}